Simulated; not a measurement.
{"formula": "Ba2Au4Ge3Sb", "space_group": "P-4m2", "property": "optical response and colour of a metal", "method": {"name": "r²SCAN", "program": "dft", "known_error": "In our tests on 21 metals, its reflectance near 633 nm missed the measured one by 4 percentage points in the median, but by 19 to 28 in copper, TiN and AuAl₂, and in an earlier test by 38 in VN."}, "notes": ["The spectrum is that of independent particles, without local fields or spin–orbit coupling. The free electrons' damping isn't calculated, but taken as 0.1 eV. The transitions between bands are smeared by 0.1 eV, and their lifetimes, which would smooth peaks and dips, are left out.", "A reflectance is a flat surface's at normal incidence, and the colour is that of its mirror reflection in daylight. They and ε are means over polarisations. The film is free-standing and has that mean ε, and the sunlight is AM1.5G. The sphere is far smaller than the wavelength, and a value for a range is a mean over photon energy. The dip is the lowest clear local minimum from 390 to 750 nm, and its place is only rough.", "r²SCAN puts the filled d bands of Au too high, so any transitions from them begin too low, in a true metal by some tenths of an eV.", "The lowest plasmon is taken as the first energy at which ε₁ rises through zero with an ε₂ under 2, or under 5 if that zero is sharp. The strongest peak of energy loss can lie far higher. Over 8 eV ε₁ often grazes zero, so the plasmon can be many eV wide, and another zero could have counted. Its energy hasn't been tested against measurement."], "values": {"unscreened_plasma_energy_of_free_electrons_eV": 4.24, "least_unscreened_plasma_energy_over_polarisations_eV": 2.93, "polarisation_of_plasmon_and_onset": "across c", "lowest_plasmon_eV": 11.64, "interband_onset_eV": null, "reflectance_percent": {"450 nm": 49, "550 nm": 47, "633 nm": 48, "650 nm": 50}, "permittivity_at_633_nm": {"ε1": -1.7, "ε2": 12}, "dip_in_reflectance": {"wavelength_nm": 590, "reflectance_percent": 45}, "interband_ε2": {"0.5 eV": 69, "0.75 eV": 39, "1 eV": 28, "1.25 eV": 18, "1.5 eV": 15, "2 eV": 12, "3 eV": 12, "5 eV": 7.6}, "plasmonic_quality_−ε1/ε2_at_633_nm": 0.14, "colour_CIELAB": {"L*": 74, "a*": 0, "b*": -2, "C*": 2}, "sunlight_absorbed_by_an_opaque_piece_percent": 41, "daylight_through_a_10_nm_film_percent": 34, "width_of_hyperbolic_range_eV": 0.0, "absorption_of_a_small_sphere_in_water_um2_per_um3": {"400 to 700 nm": 19, "700 to 1350 nm": 7.5}, "mean_interband_ε2_from_800_to_2500_nm": 30}, "structure": {"cell": {"a": 4.688, "c": 10.833}, "sites": [["Ba", "2g", 0, 0.5, 0.241], ["Au", "1a", 0, 0, 0], ["Au", "1b", 0.5, 0.5, 0], ["Au", "2g", 0, 0.5, 0.6395], ["Ge", "1c", 0.5, 0.5, 0.5], ["Ge", "2g", 0, 0.5, 0.8791], ["Sb", "1d", 0, 0, 0.5]], "relaxed_in": "r²SCAN", "starting_structure": "a calculated one from the Alexandria database"}, "ground_state": {"method": "r²SCAN", "program": "dft", "energy_above_hull_meV_per_atom": 70, "magnetic_order": "none"}, "notes_on_the_results": {"notes": ["The free electrons' plasma energy is 4.24 eV (4.8 across c and 2.9 along c). The plasmon is given for light polarised across c, where the crystal conducts best. That polarisation's ε₁ first rises through zero at 4.57 eV, but with an ε₂ of 6.2 that is too damped to count as a plasmon. The lowest zero that is sharp, or has little loss, is the plasmon at 11.64 eV.", "For light polarised across c, the ε₂ of the transitions between bands is already over 1 at 0.3 eV, the lowest energy that is looked at, so no onset is given. A clear window, in which it stays under 1 just above the plasmon, is looked for only where the plasmon lies under 5 eV.", "At 633 nm, by axis, ε is −2.8 + 13i across c and 0.58 + 10i along c. Depending on the polarisation, it reflects 51% across c and 41% along c, a contrast of 10 points.", "The absorption of a small sphere of it in water has no strong, clear peak between 0.5 and 5 eV, but rises to 58 μm² per μm³ by 5 eV. The sphere's plasmon needs ε₁ near −3.5 and a small ε₂.", "From 1.60 eV to 3.06 eV, ε₁ is negative for one polarisation and positive for another, and that is the widest of several such stretches. But to count as hyperbolic it has to be larger in size than ε₂ in both, and no such range is 0.05 eV wide. Within that stretch it comes nearest at 2.69 eV, where ε is −2.9 + 12i across c and 3.3 + 14i along c."]}, "run_times": {"this_property": ["r²SCAN single point with independent-particle optics (10 atoms, 256 k-points, 128-point k-mesh for the optics, 155 bands, k·p interpolation between the k-points): 2.1 min on 4 vCPUs (AMD EPYC)."]}}